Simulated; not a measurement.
{"formula": "YCuSnTeSe2", "space_group": "Cmcm", "property": "Bader charges", "method": {"name": "r²SCAN+rVV10, with Bader's analysis of the density", "program": "our DFT code", "known_error": "In our tests on over 100 crystals, our DFT code's and VASP's mean charges of an element differed by 0.01 e in the median, and by about 0.3 e at most, in perchlorates, where our DFT code's match a calculation with all the electrons."}, "notes": ["A Bader charge is not an oxidation state: in a salt it's usually smaller, and in an alloy it also counts how the atoms share the space.", "Our own script averages the atoms' charges, and gives any maximum of the density on a bond between two like atoms of a non-metal or metalloid to those atoms.", "The values leave out spin–orbit coupling.", "The remaining notes are on the crystal's structure and ground state.", "r²SCAN+rVV10 puts Cu's and Ag's filled d levels too high, so such a compound's gap is typically 0.6 to 1.1 eV too narrow, and can close."], "structure": {"cell": {"a": 4.068, "b": 13.52, "c": 11.079}, "sites": [["Y", "4a", 0, 0, 0], ["Cu", "4c", 0, 0.4684, 0.25], ["Sn", "4c", 0, 0.7841, 0.25], ["Te", "4c", 0, 0.0943, 0.25], ["Se", "8f", 0, 0.3626, 0.0706]], "relaxed_in": "r²SCAN+rVV10", "starting_structure": "a calculated one from the Open Quantum Materials Database"}, "values": {"mean_charges_e": {"Y": 1.89, "Cu": 0.19, "Sn": 0.95, "Te": -0.9, "Se": -1.07}, "mean_basin_volumes_Å3": {"Y": 15.3, "Cu": 14.5, "Sn": 24.0, "Te": 35.9, "Se": 31.3}}, "ground_state": {"method": "r²SCAN+rVV10", "program": "our DFT code", "energy_above_hull_meV_per_atom": 88, "magnetic_order": "none"}, "run_times": {"this_property": ["Our DFT code, r²SCAN+rVV10 single point with Bader charges (12 atoms, 144 k-points): 40 s on 4 vCPUs (AMD EPYC)."]}}